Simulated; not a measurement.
{"formula": "Ag3PSe4", "space_group": "I-42m", "property": "band gap under pressure", "method": {"name": "r²SCAN+rVV10, from cells of slightly less and more volume with the shape and atoms relaxed, at 0 K", "program": "dft", "known_error": "In our tests of r²SCAN on nine mostly stiff crystals without moments, the gap's dE/d ln V was on average 1.0 eV from the measured one and its dE/dP 7 meV per GPa, though a soft crystal's error per GPa can be many times that."}, "notes": ["The remaining notes are on the crystal's structure and ground state.", "r²SCAN+rVV10 puts Cu's and Ag's filled d levels too high, so such a compound's gap is typically 0.6 to 1.1 eV too narrow, and can close."], "caution": "Some of these results are doubtful; see the notes after them.", "values": {"gap_slope_with_pressure_meV_per_GPa": 36.4, "gap_slope_with_log_volume_eV": -2.02, "least_direct_gap_slope_with_log_volume_eV": -1.58, "hydrostatic_bulk_modulus_GPa": 55.4}, "structure": {"cell": {"a": 5.931, "c": 11.221}, "sites": [["Ag", "2a", 0, 0, 0], ["Ag", "4d", 0, 0.5, 0.25], ["P", "2b", 0, 0, 0.5], ["Se", "8i", 0.2183, 0.2183, 0.386]], "relaxed_in": "r²SCAN+rVV10", "starting_structure": "a calculated one from the Open Quantum Materials Database"}, "ground_state": {"method": "r²SCAN+rVV10", "program": "dft", "energy_above_hull_meV_per_atom": 41, "band_gap_eV": 0.62, "magnetic_order": "none"}, "notes_on_the_results": {"notes": ["With 2% less and more volume (steps of 0.02 in ln V), and the shape and atoms relaxed, the pressure changes by +1.16 and −1.05 GPa, which is a bulk modulus of 55.4 GPa. Each 1% of volume changes a by 0.28% and c by 0.45%.", "The r²SCAN+rVV10 gap changes by +41 meV when squeezed and by −40 meV when stretched, so dE/d ln V is −2.02 eV and dE/dP is 36.4 meV per GPa.", "The least direct gap changes by +32 meV when squeezed and by −31 meV when stretched, so its dE/d ln V is −1.58 eV and its dE/dP is 28.6 meV per GPa.", "A small strain leads to a lower energy, so the structure may be unstable, and these results are for it with its symmetry kept.", "The remaining notes are on the crystal's structure and ground state.", "Another structure of this formula, one from the Materials Project in space group Pmn2_1, lies 26 meV per atom below the crystal."]}, "run_times": {"this_property": ["r²SCAN+rVV10 relaxation in a fixed cell, 7 runs (8 atoms, 200 k-points): from 10 s (2 steps) to 14 s (3 steps) on 16 vCPUs (AMD EPYC), summing to 83 s.", "r²SCAN+rVV10 single point with band energies, 3 runs (8 atoms, 147 k-points, bands at 39 k-points): 19 to 20 s each on 4 vCPUs (AMD EPYC), summing to 58 s.", "Together these used 26 vCPU-minutes."]}}